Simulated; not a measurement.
{"formula": "CaCrMnC2", "space_group": "I-4m2", "property": "magnetic ground state among collinear orders", "method": {"name": "r²SCAN", "program": "dft", "known_error": "On metals of V to Ni other than oxides and halides in our tests, it told rightly whether a magnet has a net moment or is an antiferromagnet in 82 of 96, made strong magnets' net moments 14% too large on average, and gave moments to 13 of 22 that have no magnetic order. Its competing phases and elements may have used any of our builds. Put on one zero, their energies agreed within 0.13 meV per atom in nine of ten, but about one magnetic run in fifty ended in another state."}, "notes": ["The moments are spins alone, and a site's is that within a sphere whose radius is about 0.4 of its atom's shortest bond.", "r²SCAN puts the magnetic metals Cr, Fe and Co too low in energy beside many of their compounds, so one that has been made can seem unstable, most of all where that element is among its competing phases.", "Plain r²SCAN's moments in the antiferromagnetic metals that we tested were about right where the measured ones are large, but 1 to 2 μB too high where those are about 2 μB or less. Plain r²SCAN also gives moments, small or large, to many metals that have no magnetic order."], "caution": "Some of these results are doubtful; see the notes after them.", "values": {"magnetic_order": "antiferromagnetic", "kind_of_order_is_decided_in_this_method": false, "net_moment_μB_per_formula_unit": 0.0, "site_moments_μB": {"Cr": [1.3, -1.3], "Mn": [2.14, -2.14], "C": [0.14, -0.14]}, "list_of_orders": [{"order": "the ground state's order (spins opposed in none of the Cr–Mn pairs at 2.50 Å and all at 5.18 Å)", "energy_meV_per_magnetic_atom": -4.3}, {"order": "spins opposed in none of the Cr–Mn pairs at 2.50 Å and half at 5.18 Å", "energy_meV_per_magnetic_atom": -3.1}, {"order": "parallel spins", "energy_meV_per_magnetic_atom": 0}, {"order": "Cr opposed to Mn (spins opposed in all of the Cr–Mn pairs at 2.50 Å and all at 5.18 Å)", "energy_meV_per_magnetic_atom": 72}]}, "structure": {"cell": {"a": 3.542, "c": 10.335}, "sites": [["Ca", "2a", 0, 0, 0], ["Cr", "2c", 0, 0.5, 0.25], ["Mn", "2d", 0, 0.5, 0.75], ["C", "4e", 0, 0, 0.3354]], "relaxed_in": "r²SCAN", "starting_structure": "a calculated one from the Alexandria database"}, "ground_state": {"method": "r²SCAN", "program": "dft", "energy_above_hull_meV_per_atom": 106}, "notes_on_the_results": {"notes": ["By their coarse meshes of k-points, the list's energies can be several meV off.", "The magnetic order is undecided, since the lowest states are too close to rank with confidence. One of them has a net moment of 3.8 μB per formula unit, and the values are for another. Spins are parallel out to 5.01 Å, and opposed in all of the Cr–Mn pairs at 5.17 Å and in none at 5.60 Å. The spins form alternating (001) layers, 5.2 Å apart.", "This is the lowest state found from 17 collinear starts. The list's distances and energies, per Cr or Mn atom, are from rougher runs with fewer k-points, on the structure relaxed from parallel spins. With the two compared states relaxed and with the full k-points, this state lies 3.4 meV per Cr or Mn atom below parallel spins. The list leaves out further states, from +82 up."]}}